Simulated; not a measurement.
{"formula": "LaMgCo", "space_group": "P-62m", "property": "magnetic ordering temperature, exchange couplings and magnons", "method": {"name": "r²SCAN linear response, with a classical Monte Carlo", "program": "The DFT code and UppASD 6.0.2"}, "notes": ["The spins are turned slightly, with all the electrons free to relax, and the energy is mapped on E = −Σ J e·e over pairs of unit vectors, so a positive J favours parallel spins.", "The model leaves out anisotropy, which can hold a collinear order against a small gain.", "The Curie–Weiss temperature is much rougher than an ordering temperature, and can have the wrong sign where couplings compete.", "A coupling's neighbours are the number of such pairs that an atom of its first site has, on average.", "An element's sites are numbered as they come in the structure.", "The remaining notes are on the crystal's structure and ground state.", "r²SCAN puts the magnetic metals Cr, Fe and Co too low in energy beside many of their compounds, so one that has been made can seem unstable, most of all where that element is among its competing phases.", "r²SCAN can give a metal moments that are too large, or that the real one lacks, and can choose the wrong order."], "caution": "Some of these results are doubtful; see the notes after them.", "values": {"neel_temperature_K": null, "mean_field_temperature_K": null, "curie_weiss_temperature_K": 31, "model_keeps_the_order": false, "magnon_bandwidth_meV": null, "mean_spins_with_what_they_induce_μB": {"Co1": 1.38, "Co2": 1.04}, "chief_couplings": [{"pair": "Co1–Co1", "distance_Å": 4.04, "neighbours": 2, "spins": "parallel", "J_meV": 21.0}, {"pair": "Co1–Co1", "distance_Å": 8.08, "neighbours": 2, "spins": "parallel", "J_meV": -3.1}, {"pair": "Co2–Co2", "distance_Å": 4.04, "neighbours": 2, "spins": "parallel", "J_meV": 29.1}, {"pair": "Co2–Co2", "distance_Å": 4.47, "neighbours": 1, "spins": "parallel", "J_meV": 2.4}, {"pair": "Co2–Co2", "distance_Å": 4.47, "neighbours": 2, "spins": "opposed", "J_meV": -0.8}, {"pair": "Co2–Co2", "distance_Å": 6.03, "neighbours": 4, "spins": "opposed", "J_meV": -3.3}, {"pair": "Co2–Co2", "distance_Å": 6.03, "neighbours": 2, "spins": "parallel", "J_meV": -0.9}, {"pair": "Co2–Co2", "distance_Å": 8.08, "neighbours": 2, "spins": "parallel", "J_meV": 3.5}, {"pair": "Co1–Co2", "distance_Å": 4.91, "neighbours": 8, "spins": "opposed", "J_meV": -4.6}, {"pair": "Co1–Co2", "distance_Å": 4.91, "neighbours": 4, "spins": "parallel", "J_meV": -1.2}]}, "structure": {"cell": {"a": 7.745, "c": 4.04}, "sites": [["La", "3f", 0.4189, 0, 0], ["Mg", "3g", 0.7664, 0, 0.5], ["Co", "1a", 0, 0, 0], ["Co", "2d", "1/3", "2/3", 0.5]], "relaxed_in": "r²SCAN", "starting_structure": "a calculated one from the Alexandria database"}, "ground_state": {"method": "r²SCAN", "program": "dft", "energy_above_hull_meV_per_atom": 164, "magnetic_order": "antiferromagnetic"}, "notes_on_the_results": {"notes": ["In this calculation it is a metal. The moment on La (0.19 μB) counts as induced, and not as a spin. Induced moments are by Hirshfeld's partitioning.", "All of one atom's couplings add up to: Co1 +71.7, Co2 +103 meV. In such a sum each counts as positive where it favours this order. The model fades them out between 12 and 24 Å, and each sum is of the faded ones, though the chief couplings are given whole. Pairs that the crystal's symmetry relates have different couplings in this order, which no Heisenberg model on a rigid lattice would give. One cause may be that the order strains the cell, so that the pairs' lengths differ from those listed by up to 0.11 Å. The couplings are therefore averaged for all but the magnons, and then add up to: Co1 +54.2, Co2 +76.8 meV. In the model, parallel spins lie 29 meV per spin above this order, with the structure held.", "Cooled in UppASD, the model ends in a spiral or canted state, 5.1 meV per spin below this order. That gain is 12.8% of the cooled state's energy. In that state the Co1–Co2 pairs at 4.91 Å that are parallel in this order have a mean cosine of −0.42, and the Co1–Co2 pairs at 4.91 Å that are opposed in this order have a mean cosine of −0.42.", "In a classical Monte Carlo (UppASD) the cooled state orders at 242 K, against 364 K in mean field. Since that state isn't the collinear order that was calculated, neither of its temperatures is given as a value. Couplings from small turns may not hold so far from the calculated order, so they suggest only that turning some spins would lower it. Pairs with the small moments of Co2 carry 84% of the couplings. Such moments change their size as they turn, which the model leaves out, so the temperatures are rough.", "The response is on a k-mesh of 240 points, with a smearing of 0.1 eV.", "A metal's distant couplings converge slowly. In our test on 142 metals of up to 16 atoms, by the force theorem, a k-mesh 1.5 times as fine, with the couplings faded out by 36 Å, changed the mean-field temperature by a median 1%. It changed those stiffnesses and magnon speeds that we would give as values by a median 3%, and one in ten by over 14%, and it reversed the order's stability against small turns in 9 of the metals.", "The remaining notes are on the crystal's structure and ground state.", "Another structure of this formula, one from Alexandria in space group Cmcm, lies 87 meV per atom below the crystal.", "In its magnetic order, a distortion strains the crystal by up to 1.9% and shifts atoms by up to 0.05 Å, which is averaged out in the structure that is given."]}, "run_times": {"this_property": ["r²SCAN single point (18 atoms, 36 k-points, spin-polarised, light settings): 56 s on 4 vCPUs (Intel Xeon).", "r²SCAN single point with exchange couplings (18 atoms, 240 k-points, spin-polarised): 19 min on 60 vCPUs (Intel Xeon).", "UppASD, classical Heisenberg Monte Carlo temperature scan with the model's ground state and spin waves (6 spins and 2,430 couplings per cell, supercells of some thousands of spins): 13 min on 2 vCPUs (AMD EPYC).", "Together these used 20 vCPU-hours."]}}